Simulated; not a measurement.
{"formula": "Ge", "space_group": "P6_3/mmc", "property": "Bader charges", "method": {"name": "r²SCAN, with Bader's analysis of the density", "program": "our DFT code", "known_error": "In our tests on over 100 crystals, our DFT code's and VASP's mean charges of an element differed by 0.01 e in the median, and by about 0.3 e at most, in perchlorates, where our DFT code's match a calculation with all the electrons."}, "notes": ["A Bader charge is not an oxidation state: in a salt it's usually smaller, and in an alloy it also counts how the atoms share the space.", "Our own script averages the atoms' charges, and gives any maximum of the density on a bond between two like atoms of a non-metal or metalloid to those atoms."], "caution": "The crystal's structure or ground state is in some doubt; see the notes after the results.", "values": {"mean_charges_e": {"Ge": 0.0}, "mean_basin_volumes_Å3": {"Ge": 22.8}}, "structure": {"cell": {"a": 4.004, "c": 13.144}, "sites": [["Ge", "4e", 0, 0, 0.0932], ["Ge", "4f", "1/3", "2/3", 0.1559]], "relaxed_in": "r²SCAN", "starting_structure": "a calculated one from the Materials Project"}, "ground_state": {"method": "r²SCAN", "program": "our DFT code", "energy_above_hull_meV_per_atom": 8, "magnetic_order": "none"}, "notes_on_the_results": {"notes": ["The remaining notes are on the crystal's structure and ground state.", "Another structure of this formula, a measured one (COD 9011999) in space group Fd-3m, lies 7 meV per atom below the crystal.", "In r²SCAN, a gap as narrow as this crystal's is often half the real one, or less."]}, "run_times": {"this_property": ["Our DFT code, r²SCAN single point with Bader charges (8 atoms, 243 k-points): 9 s on 4 vCPUs (AMD EPYC)."]}}